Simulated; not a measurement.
{"material": "Pm-3m NbIr₃(100) on Fd-3m PrMg₂(100)", "family": "joints between two conductors", "design": {"substrate": "PrMg2", "film": "NbIr3", "fit": 1}, "method": "One abrupt interface between two stoichiometric slabs in vacuum, at 0 K, with the film strained to the substrate. Indices are on the axes of each space group's standard setting. Each crystal was relaxed beforehand in r²SCAN+rVV10 in VASP. The learned potential PET-MAD ranked its faces and endings, and with D3 chose the arrangement, and but for magnetic metals and some other magnets set the film's thinning and inner displacements and each slab's far face, which DFT holds as they are. r²SCAN+rVV10 in our DFT code (PAW, 480 eV, dipole correction) relaxed up to 6 Å on each side of the interface, and the same atoms of each slab alone, for up to three pairs of endings. The values are those of the pair with the highest work of separation less the cost of its two cuts, which is the potential's less what the bare slabs gain in DFT.", "check_against_measurements": {"summary": "The works were compared with published values for 30 pairs. The 6 pairs of solid elements, whose values rest on estimated surface energies, were 0.27 J/m² off (root mean square), but the 24 of a metal on a carbide, nitride or boride, mostly measured as liquid drops and then raised by 28% (the median by which the solid metals' calculated surface energies exceed their liquids' measured surface tensions), were 1.3 J/m² too high on average, and their differences hardly beat predicting none (1.15 against 1.26 J/m²). The work functions of 41 faces, nearly all of elements, were 0.31 eV off, and 0.11 eV too low on average. Works between other compounds, and the distance, are unchecked. About a fifth of the library was added after this comparison: most of its magnets, ordered alloys and semimetals, every crystal of over 24 atoms, and those with Pr, Nd or a noble gas.", "properties": {"work of separation": {"bar": "missed, with an error in a change of 1.18 J/m², against a bar of 0.45 and 1.44 for predicting no change", "least_change_taken_as_resolved": "1.45 J/m²"}, "contact potential": {"bar": "missed, with an error in a change of 0.41 eV, against a bar of 0.30 and 0.82 for predicting no change", "least_change_taken_as_resolved": "0.45 eV"}}}, "warnings": ["The 4f electrons of Pr are held in the core, as for a trivalent atom, by pslibrary's PAW files with an added f projector that was set by agreement with VASP.", "Nothing tests how far the two crystals would react in time, or whether this interface could be grown. Other faces, endings or oxygen contents can give very different values."], "caution": "Some of these results are doubtful; see the notes after them.", "substrate": {"formula": "PrMg2", "space_group": "Fd-3m", "lattice_lengths_A": [8.689, 8.689, 8.689], "face": "(100)", "cells_in_the_ending": 1, "outer_planes_before_relaxing": "Mg, Pr at 1.1 Å, Mg₂ at 2.2 Å (the cut goes through a plane of Mg₂, and leaves it partly filled, with Mg)", "on_the_relaxed_bare_face": "each element's outermost atom lies at a depth of 0.0 Å for Mg and 1.1 Å for Pr", "bare_work_function_eV": 3.26}, "film": {"formula": "NbIr3", "space_group": "Pm-3m", "lattice_lengths_A": [3.888, 3.888, 3.888], "face": "(100)", "cells_in_the_ending": 1, "outer_planes_before_relaxing": "Ir₂, NbIr at 1.9 Å", "on_the_relaxed_bare_face": "each element's outermost atom lies at a depth of 0.0 Å for Ir and 1.7 Å for Nb", "note": "The lattice lengths are the unstrained crystal's, and the bare levels the strained film's.", "bare_work_function_eV": 5.03}, "fit": "5 cells of NbIr₃(100) on 2 of PrMg₂(100), with [02-1] along [001], in 75.5 Å² and 96 atoms; the film is strained by −0.1% and −0.1% in the plane and +0.2% along its normal", "values": {"work_of_separation_J_per_m2": 4.06, "shortest_distance_across_A": 2.57, "contact_potential_eV": 1.77}, "standard_errors": {"work_of_separation_J_per_m2": 0.08, "contact_potential_eV": 0.09, "shortest_distance_across_A": 0.04}, "definitions": {"work_of_separation_J_per_m2": "The energy to part the interface into two relaxed slabs, with the film still strained.", "shortest_distance_across_A": "The shortest distance between an atom of the substrate and one of the film.", "contact_potential_eV": "The film's work function less the substrate's, on the bare faces that join.", "standard_errors": "Rough allowances for tied endings, a field in a slab, charge in r²SCAN's bands or a semimetal's gap on the k-mesh. They aren't statistical, and leave out the method's own error."}, "search": ["the learned potential PET-MAD, with D3's dispersion, relaxed 48 placings of 6 pairs of endings, and has a work of separation of 4.10 J/m² for this one", "PrMg₂ ends, before relaxing and in one cell of its face, in Mg, Pr at 1.1 Å, Mg₂ at 2.2 Å (the cut goes through a plane of Mg₂, and leaves it partly filled, with Mg)", "NbIr₃ ends, before relaxing and in one cell of its face, in Ir₂, NbIr at 1.9 Å", "the potential has no spin, and was given La in place of Pr"], "other_endings": ["in the same DFT with PrMg₂ ending in Pr, Mg₂ at 1.1 Å, Pr at 2.2 Å, which ranks 0.03 J/m² behind: contact potential +1.95 eV and work of separation 3.90 J/m², with a bare work function of 3.08 eV for PrMg₂ and Ir–Mg nearest across (its joined cell's furthest atom, of Pr, moved 0.83 Å)", "in the same DFT with PrMg₂ ending in Mg₂, Pr at 1.1 Å, Mg₂ at 2.2 Å, which ranks 0.35 J/m² behind: contact potential +1.50 eV and work of separation 3.65 J/m², with a bare work function of 3.54 eV for PrMg₂ and Ir–Mg nearest across (its joined cell's furthest atom, of Mg, moved 0.46 Å)", "another pair of endings ties with the first, in this ranking or in the potential's alone, so its values could have come first"], "bonding": "shortest distance across 2.57 Å (Ir–Mg, the film's atom first); contacts within 1.17 times their covalent radii and 0.7 Å of both atoms' shortest: Ir–Mg 31.8 per nm² at 2.57–3.06 Å, Ir–Pr 10.6 per nm² at 2.80–3.33 Å", "structure": {"cell_A": [[6.144, 6.144, 0.0], [-6.144, 6.144, 0.0], [0.0, 0.0, 38.4]], "symbols": "Mg Pr Mg Mg Pr Mg Mg Pr Mg Mg Pr Mg Mg Pr Mg Mg Pr Mg Mg Pr Mg Mg Pr Mg Mg Pr Mg Mg Pr Mg Mg Pr Mg Mg Pr Mg Nb Ir Ir Ir Nb Ir Ir Ir Nb Ir Ir Ir Nb Ir Ir Ir Nb Ir Ir Ir Nb Ir Ir Ir Nb Ir Ir Ir Nb Ir Ir Ir Nb Ir Ir Ir Nb Ir Ir Ir Nb Ir Ir Ir Nb Ir Ir Ir Nb Ir Ir Ir Nb Ir Ir Ir Nb Ir Ir Ir", "substrate_atoms": 36, "positions_from_the_learned_potential_A": [[1.85, 3.06, 7.69], [-3.05, 6.14, 8.71], [0.01, 4.6, 9.63], [0.01, 1.54, 9.63], [3.04, 3.07, 10.69], [-1.53, 6.14, 11.83], [-4.61, 6.14, 11.84], [-0.0, 3.07, 12.96], [-3.07, 7.68, 14.01], [3.07, 4.61, 14.01], [6.12, 6.14, 15.42], [1.45, 3.12, 15.99], [-1.6, 9.15, 16.46], [-3.46, 6.06, 16.98], [-2.61, 3.91, 19.24], [4.47, 7.3, 19.17], [1.12, 2.14, 18.94], [0.04, 11.13, 18.99], [1.85, 9.21, 7.69], [3.1, 6.14, 8.71], [0.01, 10.74, 9.63], [0.01, 7.68, 9.63], [3.04, 9.22, 10.69], [4.61, 6.14, 11.83], [1.54, 6.14, 11.84], [-0.0, 9.22, 12.96], [3.07, 7.68, 14.01], [-3.07, 4.61, 14.01], [-0.05, 6.14, 15.38], [1.44, 9.3, 15.98], [-1.62, 3.0, 16.46], [2.64, 6.08, 16.85], [3.53, 3.99, 19.17], [-1.65, 7.41, 19.21], [1.22, 8.13, 18.83], [-0.03, 5.07, 18.97], [-2.66, 3.77, 30.71], [4.72, 7.45, 30.69], [-0.81, 3.16, 28.82], [2.87, 8.07, 28.82], [-2.66, 3.77, 26.81], [4.72, 7.46, 26.86], [-0.81, 3.16, 24.93], [2.87, 8.07, 24.92], [-2.66, 3.79, 22.88], [4.74, 7.47, 22.98], [-0.8, 3.14, 20.99], [2.88, 8.08, 21.13], [1.03, 2.54, 30.71], [-3.88, 6.22, 30.69], [-3.27, 8.07, 28.82], [0.42, 0.7, 28.82], [1.03, 2.54, 26.81], [-3.89, 6.23, 26.86], [-3.27, 8.07, 24.93], [0.42, 0.7, 24.92], [1.02, 2.56, 22.86], [-3.88, 6.23, 22.97], [-3.25, 8.07, 21.1], [0.4, 0.64, 21.08], [2.26, 6.23, 30.71], [3.49, 3.77, 30.69], [4.1, 5.61, 28.82], [1.65, 4.38, 28.82], [2.26, 6.23, 26.81], [3.49, 3.77, 26.86], [4.11, 5.61, 24.93], [1.64, 4.38, 24.93], [2.27, 6.22, 22.92], [3.48, 3.77, 22.97], [4.11, 5.62, 21.11], [1.65, 4.42, 21.04], [-0.2, 11.15, 30.71], [1.03, 8.68, 30.69], [1.64, 10.53, 28.82], [-0.81, 9.3, 28.82], [-0.2, 11.15, 26.81], [1.03, 8.69, 26.86], [1.65, 10.53, 24.93], [-0.82, 9.3, 24.93], [-0.2, 11.12, 22.9], [1.03, 8.69, 22.96], [1.65, 10.54, 21.03], [-0.79, 9.3, 20.99], [-1.43, 7.46, 30.71], [-0.19, 4.99, 30.69], [0.42, 6.84, 28.82], [-2.04, 5.61, 28.82], [-1.43, 7.46, 26.81], [-0.2, 5.0, 26.86], [0.41, 6.85, 24.92], [-2.04, 5.62, 24.93], [-1.42, 7.47, 22.9], [-0.21, 4.98, 22.97], [0.4, 6.82, 21.1], [-2.04, 5.63, 21.07]], "relaxed_positions_A": [[1.85, 3.06, 7.69], [-3.05, 6.14, 8.71], [0.01, 4.6, 9.63], [0.01, 1.54, 9.63], [3.04, 3.07, 10.69], [-1.53, 6.14, 11.83], [-4.61, 6.14, 11.84], [-0.0, 3.07, 12.96], [-3.07, 7.68, 14.01], [3.07, 4.61, 14.01], [5.97, 6.12, 15.4], [1.43, 3.11, 16.0], [-1.63, 9.17, 16.49], [-3.31, 6.09, 16.97], [-2.65, 3.97, 19.38], [4.41, 7.37, 19.34], [1.09, 2.18, 19.0], [0.03, 11.23, 19.14], [1.85, 9.21, 7.69], [3.1, 6.14, 8.71], [0.01, 10.74, 9.63], [0.01, 7.68, 9.63], [3.04, 9.22, 10.69], [4.61, 6.14, 11.83], [1.54, 6.14, 11.84], [-0.0, 9.22, 12.96], [3.07, 7.68, 14.01], [-3.07, 4.61, 14.01], [-0.16, 6.12, 15.36], [1.45, 9.3, 16.0], [-1.64, 3.01, 16.52], [2.78, 6.06, 16.89], [3.5, 4.02, 19.34], [-1.7, 7.44, 19.39], [1.14, 8.25, 18.9], [-0.02, 5.13, 19.14], [-2.69, 3.81, 30.87], [4.68, 7.49, 30.86], [-0.85, 3.19, 28.99], [2.84, 8.11, 28.99], [-2.69, 3.81, 26.98], [4.68, 7.5, 27.02], [-0.85, 3.2, 25.09], [2.84, 8.11, 25.09], [-2.69, 3.81, 23.05], [4.69, 7.51, 23.13], [-0.82, 3.18, 21.18], [2.82, 8.13, 21.27], [1.0, 2.58, 30.87], [-3.92, 6.26, 30.86], [-3.31, 8.11, 28.99], [0.38, 0.73, 28.99], [0.99, 2.58, 26.98], [-3.92, 6.27, 27.02], [-3.31, 8.11, 25.09], [0.38, 0.74, 25.09], [0.99, 2.59, 23.03], [-3.92, 6.26, 23.13], [-3.31, 8.11, 21.28], [0.36, 0.7, 21.27], [2.22, 6.27, 30.87], [3.46, 3.8, 30.86], [4.07, 5.65, 28.99], [1.61, 4.42, 28.99], [2.22, 6.27, 26.98], [3.45, 3.81, 27.02], [4.07, 5.65, 25.1], [1.61, 4.42, 25.09], [2.22, 6.26, 23.04], [3.45, 3.81, 23.13], [4.07, 5.66, 21.28], [1.61, 4.41, 21.22], [-0.23, 11.18, 30.87], [1.0, 8.72, 30.86], [1.61, 10.57, 28.99], [-0.85, 9.34, 28.99], [-0.23, 11.18, 26.98], [0.99, 8.73, 27.02], [1.61, 10.57, 25.1], [-0.85, 9.34, 25.09], [-0.25, 11.16, 23.07], [0.99, 8.74, 23.12], [1.61, 10.58, 21.23], [-0.83, 9.35, 21.19], [-1.46, 7.5, 30.87], [-0.23, 5.03, 30.86], [0.38, 6.88, 28.99], [-2.08, 5.65, 28.99], [-1.46, 7.5, 26.98], [-0.23, 5.04, 27.02], [0.38, 6.89, 25.08], [-2.07, 5.65, 25.1], [-1.45, 7.5, 23.06], [-0.25, 5.02, 23.13], [0.36, 6.88, 21.26], [-2.08, 5.66, 21.26]], "largest_force_eV_per_A": 0.056}, "notes_on_the_results": {"warnings": ["The joined cell has rearranged, moving an atom of Mg in PrMg₂ by 2.9 Å, and another search could end elsewhere.", "In the joined cell, through much of the slab of PrMg₂, some distances between neighbours have changed by about 0.3 Å beyond any strain, so it may no longer have the structure that is named."]}, "run_times": ["structure search with the learned potential PET-MAD and D3 (96 atoms): 163 s on 16 vCPUs (Intel Xeon).", "r²SCAN+rVV10 relaxation of a slab in our DFT code, 7 runs (36 to 96 atoms): 28 to 437 s each on 16 vCPUs (AMD EPYC, Intel Xeon).", "r²SCAN+rVV10 single point of a slab in our DFT code, 7 runs (36 to 96 atoms): 33 to 240 s each on 16 vCPUs (AMD EPYC, Intel Xeon)."]}